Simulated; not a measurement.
{"formula": "MgCoZn2", "space_group": "I4/mmm", "property": "optical response and colour of a metal", "method": {"name": "r²SCAN", "program": "dft", "known_error": "In our tests on 21 metals, its reflectance near 633 nm missed the measured one by 4 percentage points in the median, but by 19 to 28 in copper, TiN and AuAl₂, and in an earlier test by 38 in VN."}, "notes": ["The spectrum is that of independent particles, without local fields or spin–orbit coupling. The free electrons' damping isn't calculated, but taken as 0.1 eV. The transitions between bands are smeared by 0.1 eV, and their lifetimes, which would smooth peaks and dips, are left out.", "A reflectance is a flat surface's at normal incidence, and the colour is that of its mirror reflection in daylight. They and ε are means over polarisations. The film is free-standing and has that mean ε, and the sunlight is AM1.5G. The sphere is far smaller than the wavelength, and a value for a range is a mean over photon energy. The dip is the lowest clear local minimum from 390 to 750 nm, and its place is only rough.", "These are the figures of the magnetic order that is given, and can change much with that order. The plasma energy and colour can be far off if the moments are false.", "The lowest plasmon is taken as the first energy at which ε₁ rises through zero with an ε₂ under 2, or under 5 if that zero is sharp. The strongest peak of energy loss can lie far higher. Over 8 eV ε₁ often grazes zero, so the plasmon can be many eV wide, and another zero could have counted. Its energy hasn't been tested against measurement.", "The remaining notes are on the crystal's structure and ground state.", "r²SCAN puts the magnetic metals Cr, Fe and Co too low in energy beside many of their compounds, so one that has been made can seem unstable, most of all where that element is among its competing phases.", "r²SCAN can give a metal moments that are too large, or that the real one lacks, and can choose the wrong order."], "caution": "The crystal's structure or ground state is in some doubt; see the notes after the results.", "structure": {"cell": {"a": 3.723, "c": 7.943}, "sites": [["Mg", "2a", 0, 0, 0], ["Co", "2b", 0, 0, 0.5], ["Zn", "4d", 0, 0.5, 0.25]], "relaxed_in": "r²SCAN", "starting_structure": "a calculated one from the Alexandria database"}, "values": {"unscreened_plasma_energy_of_free_electrons_eV": 4.92, "least_unscreened_plasma_energy_over_polarisations_eV": 3.76, "polarisation_of_plasmon_and_onset": "across c", "lowest_plasmon_eV": 13.89, "interband_onset_eV": null, "reflectance_percent": {"450 nm": 60, "550 nm": 57, "633 nm": 55, "650 nm": 54}, "permittivity_at_633_nm": {"ε1": 8.3, "ε2": 27}, "dip_in_reflectance": {"wavelength_nm": 670, "reflectance_percent": 53}, "interband_ε2": {"0.5 eV": 7.1, "0.75 eV": 15, "1 eV": 21, "1.25 eV": 32, "1.5 eV": 32, "2 eV": 28, "3 eV": 20, "5 eV": 6.0}, "colour_CIELAB": {"L*": 80, "a*": 0, "b*": -3, "C*": 3}, "sunlight_absorbed_by_an_opaque_piece_percent": 41, "daylight_through_a_10_nm_film_percent": 15, "width_of_hyperbolic_range_eV": 0.0, "absorption_of_a_small_sphere_in_water_um2_per_um3": {"400 to 700 nm": 10, "700 to 1350 nm": 4.3}, "mean_interband_ε2_from_800_to_2500_nm": 22}, "ground_state": {"method": "r²SCAN", "program": "dft", "energy_above_hull_meV_per_atom": 107, "magnetic_order": "ferromagnetic", "kind_of_order_is_decided_in_this_method": false}, "notes_on_the_results": {"notes": ["The free electrons' plasma energy is 4.92 eV (5.4 across c and 3.8 along c). The plasmon is given for light polarised across c, where the crystal conducts best. That polarisation's ε₁ first rises through zero at 0.92 eV, but with an ε₂ of 23 that is too damped to count as a plasmon. The lowest zero that is sharp, or has little loss, is the plasmon at 13.89 eV.", "Up to 8 eV, the mean ε₂ of the transitions between bands has local peaks of 33 at 1.4 eV and 30 at 2.4 eV. For light polarised across c, the ε₂ of the transitions between bands is already over 1 at 0.3 eV, the lowest energy that is looked at, so no onset is given. A clear window, in which it stays under 1 just above the plasmon, is looked for only where the plasmon lies under 5 eV.", "The absorption of a small sphere of it in water has no strong, clear peak between 0.5 and 5 eV, but rises to 72 μm² per μm³ by 5 eV. The sphere's plasmon needs ε₁ near −3.5 and a small ε₂.", "From 0.58 eV to 0.91 eV, ε₁ is negative for one polarisation and positive for another. But to count as hyperbolic it has to be larger in size than ε₂ in both, and no such range is 0.05 eV wide. Within that stretch it comes nearest at 0.71 eV, where ε is −19 + 21i across c and 14 + 15i along c.", "The remaining notes are on the crystal's structure and ground state.", "The crystal's relaxation moved far from the starting structure.", "The crystal's relaxation began in space group Immm with 4 atoms in the primitive cell, and ended within 0.03 Å of the higher symmetry of space group I4/mmm.", "The magnetic order is undecided, since the states that were compared may fill their orbitals differently."]}, "run_times": {"this_property": ["r²SCAN single point with independent-particle optics (4 atoms, 3,840 k-points, 1,920-point k-mesh for the optics, 50 bands, k·p interpolation between the k-points, spin-polarised): 58 s on 16 vCPUs (Intel Xeon)."]}}